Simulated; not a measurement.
{"formula": "Ag2PO3F", "space_group": "C2/c", "property": "self-trapping of a carrier as a small polaron", "of": {"carrier": "electron"}, "method": {"name": "r²SCAN supercell at one k-point, searched from several distortions in PBEsol, with the carrier's self-interaction avoided by taking its energy from an orbital of the distorted, neutral cell and its forces from a run with a twentieth of it", "program": "VASP 6.6.1, with our DFT code for the permittivities", "known_error": "In 34 cases in oxides and halides, of which only three were free holes, it agreed with measurement on whether a carrier traps itself."}, "notes": ["A starting distortion around a single atom was calculated for Ag, and for no other element.", "Only a few of the crystal's bonds and sites were distorted, so a trap elsewhere isn't ruled out.", "The remaining notes are on the crystal's structure and ground state.", "r²SCAN puts Cu's and Ag's filled d levels too high, so such a compound's gap is typically 0.8 to 1.5 eV too narrow, and can close."], "structure": {"cell": {"a": 9.35, "b": 5.446, "c": 14.825, "beta": 84.83}, "sites": [["Ag", "4a", 0, 0, 0], ["Ag", "4e", 0, 0.0336, 0.25], ["Ag", "8f", 0.1255, 0.4466, 0.6768], ["P", "8f", 0.1947, 0.4506, 0.883], ["O", "8f", 0.0802, 0.2547, 0.8751], ["O", "8f", 0.1539, 0.1491, 0.1146], ["O", "8f", 0.1839, 0.3364, 0.3176], ["F", "8f", 0.1571, 0.4339, 0.4805]], "relaxed_in": "r²SCAN", "starting_structure": "a measured one from the Crystallography Open Database"}, "values": {"trapping_energy_eV": 0.0}, "ground_state": {"method": "r²SCAN", "program": "our DFT code", "energy_above_hull_meV_per_atom": 4, "magnetic_order": "none"}, "notes_on_the_results": {"notes": ["The supercell has 112 atoms, and its images lie 10.8 Å apart. In that cell, at one mean-value k-point, away from Γ, VASP relaxed four starting distortions with PBEsol, in which none bound the electron, and then the likeliest of them with r²SCAN. In r²SCAN, at that k-point, the undistorted cell's lowest empty orbital is 64% on Ag and 30% on O, counting only what lies within spheres about the atoms, which would miss much of it if it is s-like.", "No self-trapped electron was found. From the likeliest starting structure it spread too far to count as localised in both functionals, even when the forces that it exerts on the atoms were artificially increased. So the trapping energy is given as 0. A large polaron, wider than the cell, isn't ruled out."]}, "run_times": {"this_property": ["Our DFT code, r²SCAN single point (28 atoms, 24 k-points): 15 s on 4 vCPUs (AMD EPYC).", "Our DFT code, r²SCAN DFPT Γ-point phonons, permittivity and Born charges with their ground state (28 atoms, 72 k-points, further k-points of its own for the field's response): 6.0 min on 16 vCPUs (AMD EPYC).", "pydefect, finite-size charge corrections: 4 s on 4 vCPUs (AMD EPYC)."]}}